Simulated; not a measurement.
{"material": "A free film of β (C2/m) Ga2O3 with (001) faces, 5 layers of cations thick, at its crystal's own lattice, bare", "series": ["A free film of β (C2/m) Ga2O3 with (001) faces, at its crystal's own lattice, bare. What changes is the thickness."], "method": "Plane-wave PAW DFT in VASP 6.6.1, with static nuclei and a 600 eV cutoff, on a neutral periodic film of Ga10O15 with 14 Å of vacuum and a dipole correction. It was cut from the crystal's r²SCAN+rVV10 structure (indexed on a cell of 12.246, 3.042 and 5.813 Å at 90.0°, 103.8° and 90.0°), with a face of 3.042 × 6.309 Å at 76.0°. Energies are on a 3×3 k-mesh that is shifted off Γ. Levels are on a 6×4 one with Γ, which can miss a band's edge, and so are HSE06's energies, as differences from r²SCAN+rVV10's. One-shot HSE06 is HSE06's energy and levels on r²SCAN+rVV10's orbitals, without self-consistency. There is no vibrational energy, substrate or electrode. The learned potential PET-MAD, with an electrostatic term of ours, relaxed 380 arrangements of a face on 1 cut between the layers of cations, with the inside held, and then 14 whole films. It also relaxed 5 starts made from the forms that like films take at another thickness or strain, in a smaller cell or in a like compound. This film comes from such a start. With steps from PET-MAD, r²SCAN+rVV10 relaxed 4 structures, and this is the lowest that keeps the phase. The others ended +0.11, +0.14 and +0.29 eV from it. No larger cell was searched, and no other phase unless this film or a like one fell into it. Every atom was free, with no symmetry. The other functionals' values are single points on that structure and on its crystal's. By our own marks, a film keeps its phase if at most a twentieth of its middle layers' bonds break, as few are new, and as vectors they lie within 0.35 Å of the crystal's on average. A bond that moves by over 1.2 Å counts as broken.", "known_errors": ["r²SCAN+rVV10's bare surface energies, as means over Wulff shapes, against 17 measured on oxides, nearly all by calorimetry on powders: 28% off on average (our mark is 25%), and 7 are too large in size; the changes between them are 79% off (mark 50%), and 37 of 49 go the right way. This missed our marks. The measurements disagree too: monoclinic ZrO2 has 3.45 J/m² by its heat of solution (Radha et al., 2009), and 1.93 by that of adsorbing water (Drazin and Castro, 2015).", "r²SCAN+rVV10's shifts of the outer atoms, against 18 from diffraction on TiO2, Al2O3, MgO and ZnO: 64% off on average (our mark is 40%), and 12 are too large in size; 16 of 18 have the right sign. This missed our marks.", "The crystals' ionisation energies in HSE06, one-shot or self-consistent, against 9 from photoemission on oxides and GaN: 7% off on average (our mark is 10%), and 3 are too large in size; the changes between them are 71% off (mark 50%), and 24 of 27 go the right way. This missed our marks.", "A search with twice the effort, from another seed, found a lower form, by over 0.02 J/m², in 0 of 40 bare films that keep their phase. The largest gain was 0.00 J/m², or 0% of their mean surface energy.", "The records give the forms so found, but a film with no such start may have missed as much.", "In PBEsol, Quantum ESPRESSO's energies for each area differ from VASP's by 1.1% on average, in 82 of our bare films.", "On average over the 11 of our bare Ga2O3 films that had both, one-shot HSE06 differs from self-consistent HSE06 by 0.3% in the energy for each area, +0.09 eV (+1.2%) in the ionisation energy and +0.02 eV (+0.5%) in the gap."], "thickness_at_the_crystal's_density_nm": 1.41, "r²SCAN+rVV10_phase": "Of the 17 bonds that its middle has as cut, it has broken 0, and it has made 0 new. As vectors they lie 0.11 Å from the crystal's. The coordination there is 4.9. So it keeps its phase.", "energies": {"about": "The film's energy over that of its crystal, for the area of its two faces, so it's their mean.", "surface_energy_J_per_m2": {"r²SCAN+rVV10": 1.741, "r²SCAN": 1.497, "PBEsol": 1.335, "LDA": 1.583, "one-shot HSE06": 1.318, "spread_as_percent_of_the_main_value": 24}, "the_compound's_usual_phase": "β (C2/m)", "the_film's_energy_over_that_phase's_crystal_meV_per_cation": {"r²SCAN+rVV10": 404.8, "r²SCAN": 348.0, "PBEsol": 310.3, "LDA": 368.0, "one-shot HSE06": 306.6}}, "r²SCAN+rVV10_stress": {"about": "The film's stress beyond its crystal's, as the mean of its two faces. It's positive where a face would shrink, and x is along the cell's first axis.", "surface_stress_N_per_m": {"xx": -1.6, "yy": 2.62, "xy": 0.02}}, "levels_eV": {"the_top's_vacuum_over_the_bottom's": {"r²SCAN+rVV10": -1.31, "r²SCAN": -1.32, "PBEsol": -1.18, "LDA": -1.18}, "about_the_edges": "Against the vacuum beside each face. The film's own edges are its last filled and first empty levels, wherever in the film they lie. The crystal's edges are those of the bulk, placed by the mean potential at the middle layers' cations, so they leave out surface states and confinement.", "the_film's_own_edges": {"r²SCAN+rVV10": {"top": {"ionisation_energy": 7.03, "electron_affinity": 5.3}, "bottom": {"ionisation_energy": 8.34, "electron_affinity": 6.61}, "gap": 1.73}, "one-shot HSE06": {"top": {"ionisation_energy": 7.94, "electron_affinity": 5.0}, "bottom": {"ionisation_energy": 9.26, "electron_affinity": 6.31}, "gap": 2.94}}, "the_crystal's_edges": {"r²SCAN+rVV10": {"top": {"ionisation_energy": 8.37, "electron_affinity": 5.42}, "bottom": {"ionisation_energy": 9.68, "electron_affinity": 6.74}, "gap": 2.94}, "one-shot HSE06": {"top": {"ionisation_energy": 9.21, "electron_affinity": 5.09}, "bottom": {"ionisation_energy": 10.52, "electron_affinity": 6.4}, "gap": 4.12}}}, "r²SCAN+rVV10_structure": {"about": "Coordinations are Hoppe's effective ones, with their weighted bond lengths. An anion's charge is Bader's, with its hydrogens'. A face's anions are those down to 1.2 Å under its outer layer of cations.", "space_group_within_0.05_A": "Cm", "its_cut_leaves_two_like_faces": false, "the_crystal": {"coordination": 4.9, "bond_A": 1.931, "bader_charge_e": 1.95, "anions": ["4 O on 3 cations at 1.89 Å, -1.30 e", "2 O on 4 cations at 2.01 Å, -1.31 e"]}, "layers_of_cations_from_the_top": {"coordination": [3.9, 4.7, 4.9, 4.9, 4.1], "bond_A": [1.868, 1.91, 1.927, 1.922, 1.923], "bader_charge_e": [1.9, 1.96, 1.95, 1.95, 1.89]}, "spacings_between_them_A": [2.943, 2.678, 2.981, 2.753], "their_changes_from_the_crystal's_percent": [0.4, -1.4, 1.7, 1.4], "each_face's_anions_and_any_foreign_ones_inside": {"top": ["1 O on 2 cations at 1.80 Å, -1.20 e", "2 O on 3 cations at 1.88 Å, -1.30 e"], "bottom": ["1 O on 2 cations at 1.76 Å, -1.22 e", "1 O on 3 cations at 1.94 Å, -1.25 e", "1 O on 4 cations at 2.06 Å, -1.30 e"]}, "cell_A": [[3.042, 0.0, 0.0], [1.521, 6.123, 0.0], [0.0, 0.0, 27.7]], "fractional_positions": {"O": "0.0893 0.8198 0.7465; 0.8060 0.3869 0.7240; 0.4699 0.0587 0.6760; 0.1834 0.6324 0.6439; 0.8528 0.2934 0.6054; 0.5508 0.8987 0.5725; 0.2152 0.5701 0.5463; 0.9097 0.1824 0.5107; 0.5878 0.8257 0.4789; 0.3075 0.3868 0.4340; 0.9756 0.0507 0.3933; 0.6634 0.6749 0.3766; 0.3144 0.3726 0.3377; 0.5827 0.8359 0.2959; 0.8900 0.2212 0.2535", "Ga": "0.9625 0.0736 0.7143; 0.2149 0.5691 0.7119; 0.4307 0.1376 0.6128; 0.6978 0.6036 0.6010; 0.0655 0.8700 0.5212; 0.3268 0.3483 0.4992; 0.5431 0.9156 0.4162; 0.8171 0.3676 0.3890; 0.1540 0.6934 0.3254; 0.4261 0.1491 0.2810"}}, "run_times": ["a crystal's r²SCAN+rVV10 relaxation in VASP, with steps from PET-MAD (10 atoms): 616 s on 16 vCPUs (AMD EPYC).", "a search of the faces with the learned potential PET-MAD, 2 runs (25 atoms): 90 to 535 s each on 16 vCPUs (AMD EPYC, Intel Xeon).", "a film's r²SCAN+rVV10 relaxation in VASP, with steps from PET-MAD, 4 runs (25 atoms): 387 to 1,460 s each on 16 vCPUs (AMD EPYC, Intel Xeon).", "relaxations with the learned potential PET-MAD (25 atoms): 19 s on 8 vCPUs (AMD EPYC).", "a film's single points in VASP, in r²SCAN+rVV10, r²SCAN, PBEsol and the LDA, with Bader's charges by critic2 (25 atoms): 408 s on 16 vCPUs (Intel Xeon).", "a film's one-shot HSE06 single point in VASP, after one in r²SCAN+rVV10 (25 atoms): 747 s on 16 vCPUs (Intel Xeon).", "a crystal's single points in VASP, in r²SCAN+rVV10, r²SCAN, PBEsol and the LDA, with Bader's charges by critic2 (10 atoms): 252 s on 8 vCPUs (AMD EPYC).", "a crystal's one-shot HSE06 single point in VASP, after one in r²SCAN+rVV10, 2 runs (10 atoms): 401 to 464 s each on 16 vCPUs (AMD EPYC).", "a crystal's single points in VASP, in r²SCAN+rVV10, r²SCAN, PBEsol and the LDA, with Bader's charges by critic2 (10 atoms): 281 s on 16 vCPUs (Intel Xeon)."]}